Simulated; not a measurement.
{"step": "Pt(CH3)2(cod)* → Pt(cyclo[CH2CH2CHCHCH2CHCHCH])(CH3)2* + H*", "abbreviations": {"cod": "1,5-cyclooctadiene, C8H12"}, "face": "PtSi(011)", "about": "Part of a network of reactions for the thermal atomic layer deposition of PtSi on itself. The slab was cut from the crystal at rev-vdW-DF2's lattice (a = 5.657, b = 3.626, c = 5.967 Å), and is 8.2 Å thick, with its lowest 50% of atoms held and Si outermost. In rev-vdW-DF2 it had the lowest surface energy of 37 endings of 9 low-index faces that aren't polar, each in its smallest cell, at chemical potentials midway between those of the film's equilibria with its two neighbouring solids. In rev-vdW-DF2's tests of this slab with Cl, CO and an adatom, a finer k-mesh than the energies' moved an energy of adsorption by up to 0.02 eV (1.4%), and more held layers by 0.11 eV (9.7%), where the percentages are of those energies' mean size.", "method": "Plane-wave PAW DFT in our DFT code. rev-vdW-DF2 made the structures and vibrations, from starts that learned potentials proposed, and r²SCAN+rVV10, optB88-vdW and RPBE are single points on those structures. optB88-vdW is close kin to rev-vdW-DF2, so their agreement shows little, and RPBE has no dispersion, so it binds large fragments too weakly. A star marks what is adsorbed. Each fragment is alone in its cell on a clean face, where a film that grows is crowded and rough. Energies are electronic, with no zero-point energy unless they say so. The slab is Pt48Si48, with its lowest 48 atoms held, in a cell of 1.58 nm² by 27.5 Å, with a dipole correction. Its k-mesh is 2×2 shifted for structures and 2×2 shifted for energies, which are extrapolated from a Gaussian smearing of 0.2 eV. Each energy had a search for lower electronic states. rev-vdW-DF2's also tested for a magnet, and the other methods have spin only where it found one. Wavenumbers are with the slab held still, so by the reduced mass the stretch of a bond to one of its atoms is too low, by up to about half where that atom is much the lighter. Reactants and products are each at their lowest found, and apart, from runs that aren't among those timed here. For a metal complex that any cycle doses, a whole silane, H2, O2, O3 and N2O, that is only among the forms in which it lands from the gas. Free molecules and solids were relaxed in rev-vdW-DF2 too, in cells and meshes of their own, and each method has one cutoff for them and the slab. Atoms count as bonded within 1.22 times the sum of their covalent radii plus 0.1 Å, and hollows of different stacking aren't told apart.", "search": "The learned potential PET-MAD began 18 scans and 40 guesses with the bonds half made, and refined the lowest, which it also tried at 24 other places. Another learned potential climbed from 32 copies of the lowest tops. DFT tried 2 of the lowest paths, and a lower one may exist. Moves between sites and conformers are taken to be faster than the step. One calculator jumped between all these structures, which is the likely cause of any warning on its trajectory's energy.", "known_errors": ["Against 15 barriers of small molecules on Ru, Rh, Ir and NiAl, derived from measurements (three are those of functionals that match molecular beams, one of them RPBE), the mean absolute error was 0.41 eV (46% of the mean size) in rev-vdW-DF2, 0.50 (55%) in r²SCAN+rVV10, 0.35 (39%) in optB88-vdW and 0.16 (18%) in RPBE. On average rev-vdW-DF2 put the 7 from the gas 0.56 eV (77%) too low, the 5 splittings on the surface 0.29 eV (31%) too low and the 3 recombinations 0.28 eV (22%) too high. In rev-vdW-DF2, 29 differences between them of over 0.2 eV (0.87 on average) were 58% off, and 86% had the right sign. So rev-vdW-DF2 missed our pass mark (0.2 eV and 25%, with differences under 50% off and 85% right in sign). RPBE met it. Trends between faces are barely tested. No measured case had a halogen, a precursor or a large ligand, or was on Mo or a silicide.", "In all 26 whole reactions that were checked against tabulated enthalpies (of metal halides, carbonyls and RuO₄), all four methods put the way from the gaseous precursor to the film too far uphill, by a mean 1.6 to 1.9 eV a molecule (47% to 57% of the mean size). Their spread doesn't show this error, and how it's shared among the steps is unknown.", "A random 162 steps were searched again on PET-MAD alone, about three times as hard and from another seed. In rev-vdW-DF2 its top was over 0.1 eV lower (about 14% of a typical barrier) in 24, and that much higher in 11. Only 10 of the lower ones were converged saddles that lead to the products, and those were at most 0.5 eV lower.", "As a test of the program alone, VASP made r²SCAN+rVV10 single points on the same structures for 1099 steps of smaller fragments without spin. Its barriers differed from our DFT code's by a mean 0.004 eV (0.6% of their mean size), and by at most 0.03."], "outcome": "The top is a saddle that was converged on DFT's forces, with a negative curvature along its mode. DFT relaxations from its two sides gave the structures before and after it. Those could stop at 0.05 eV/Å, so either may be a shelf and no true minimum.", "top_above_the_reactants_eV": {"r²SCAN+rVV10": 1.46, "optB88-vdW": 1.43, "RPBE": 1.32}, "top_above_the_free_molecule_eV": {"r²SCAN+rVV10": -1.03, "optB88-vdW": -0.7, "RPBE": 1.1, "signs": "differ, but only by RPBE's"}, "reaction_energy_eV": {"rev-vdW-DF2": -0.44, "r²SCAN+rVV10": -0.51, "optB88-vdW": -0.45, "RPBE": -0.57, "range": "0.13 eV, 26% of their mean size (0.07 eV without RPBE)", "signs": "agree"}, "rates": {"about": "By transition-state theory, at kT/h over the highest in free energy of the top and the two sides, with no tunnelling, diffusion or count of equivalent paths. Where two fragments meet, a constant is per site, and is to be multiplied by both coverages. The adsorbate's atoms vibrate harmonically on a rigid slab, with imaginary modes and those under 50 cm⁻¹ raised to that, which understates the entropy of what is loosely bound.", "°C": [200, 300, 400], "forward": {"rev-vdW-DF2_zero_point_change_to_the_top_eV": -0.2, "rev-vdW-DF2_prefactor_over_the_top_at_300_°C_per_s": "4.8e+12", "log10_rate_constant_per_s": {"rev-vdW-DF2": [0.4, 2.6, 4.2], "r²SCAN+rVV10": [-0.9, 1.5, 3.3], "optB88-vdW": [-0.5, 1.8, 3.5], "RPBE": [0.7, 2.8, 4.4], "range": [1.6, 1.3, 1.1], "range_without_RPBE": [1.3, 1.1, 0.9]}}, "backward": {"rev-vdW-DF2_zero_point_change_to_the_top_eV": -0.13, "rev-vdW-DF2_prefactor_over_the_top_at_300_°C_per_s": "4.7e+12", "log10_rate_constant_per_s": {"rev-vdW-DF2": [-5.1, -1.9, 0.3], "r²SCAN+rVV10": [-7.1, -3.6, -1.1], "optB88-vdW": [-6.0, -2.7, -0.4], "RPBE": [-6.1, -2.8, -0.5], "range": [2.0, 1.7, 1.4], "range_without_RPBE": [2.0, 1.7, 1.4]}}, "from_the_gas": {"about": "Of an ideal gas that is trapped at every collision, and then either leaves or takes this step, on 15 sites a nm².", "collisions_per_site_and_s_at_10_Pa": [4400.0, 4000.0, 3700.0], "log10_chance_per_collision": {"rev-vdW-DF2": [0.0, 0.0, -0.1], "r²SCAN+rVV10": [0.0, 0.0, 0.0], "optB88-vdW": [0.0, 0.0, -0.1], "RPBE": [-16.1, -14.2, -12.8], "range": [16.1, 14.2, 12.8], "range_without_RPBE": [0.0, 0.0, 0.1]}}}, "in_rev-vdW-DF2": {"apart": {"Pt(CH3)2(cod)*": "Pt to 1 Si; C to 1 Si", "Pt(cyclo[CH2CH2CHCHCH2CHCHCH])(CH3)2*": "Pt to 1 Si; C to 1 Si", "H*": "H to 1 Si"}, "along_the_path": {"before": {"eV_against_the_top_on_the_structures_mesh": -1.27, "parting_C24–H26_Å": 1.11, "bonded": "Pt to 1 Si; C to 1 Si"}, "top": {"eV_against_the_top_on_the_structures_mesh": 0.0, "parting_C24–H26_Å": 2.06, "bonded": "Pt to 1 Si; C to 1 Si; H to 1 Pt"}, "after": {"eV_against_the_top_on_the_structures_mesh": -0.19, "parting_C24–H26_Å": 2.49, "bonded": "Pt to 1 Si; C to 1 Si; H to 1 Pt"}}, "at_the_top": {"bonds_to_the_slab_Å": {"Pt1–Si(s)": [2.35], "C10–Si(s)": [1.91], "H26–Pt(s)": [1.74]}, "own_bonds_Å": {"Pt1–C2": 2.1, "Pt1–C6": 2.16, "Pt1–C12": 2.17, "C10–C12": 1.54, "C12–C14": 1.53, "C14–C17": 1.53, "Pt1–C20": 2.35, "C17–C20": 1.51, "Pt1–C22": 2.22, "C20–C22": 1.42, "Pt1–C24": 2.46, "C22–C24": 1.42, "C10–C27": 1.55, "C24–C27": 1.52}, "bader_charge_e": -0.98, "bader_charges_e": {"Pt1": 0.1, "C2": -0.09, "C6": -0.18, "C10": -0.62, "C12": -0.12, "C14": 0.06, "C17": 0.06, "C20": -0.07, "C22": -0.06, "C24": -0.09, "C27": 0.05}, "work_function_eV": {"clean": 5.07, "with_it": 4.49}, "d_band_centre_of_the_bonded_atoms_when_clean_eV": -3.52, "largest_move_of_a_slab_atom_Å": 0.08, "wavenumbers_cm-1": "111i 43 58 75 102 112 125 150 160 164 189 201 230 243 253 264 276 298 352 362 450 471 511 520 546 559 610 678 704 734 760 778 804 810 828 832 846 849 874 918 950 985 997 1015 1035 1055 1092 1117 1129 1146 1159 1172 1200 1214 1226 1230 1275 1297 1302 1332 1360 1390 1408 1413 1417 1420 1421 1434 1455 1457 2836 2879 2888 2907 2920 2933 2945 2953 2959 2971 2982 2987 3024 3027 3031 3048 3063", "structure_Å": "Pt1 0.00 0.00 2.33; C2 1.36 -1.55 2.71; H3 1.04 -2.48 2.22; H4 1.40 -1.71 3.79; H5 2.36 -1.27 2.33; C6 -1.56 -1.48 2.56; H7 -1.77 -1.65 3.63; H8 -2.49 -1.14 2.07; H9 -1.25 -2.44 2.12; C10 1.15 2.81 1.87; H11 1.90 3.59 2.15; C12 1.62 1.43 2.37; H13 2.44 1.07 1.72; C14 2.16 1.47 3.81; H15 2.67 0.51 4.01; H16 2.93 2.26 3.92; C17 1.04 1.66 4.84; H18 0.75 2.72 4.89; H19 1.40 1.39 5.84; C20 -0.18 0.82 4.52; H21 -0.41 0.01 5.22; C22 -1.27 1.21 3.70; H23 -2.21 0.68 3.85; C24 -1.23 2.12 2.60; H25 -2.19 2.23 2.10; H26 -0.92 1.26 0.76; C27 -0.24 3.24 2.39; H28 -0.70 3.97 1.70; H29 -0.11 3.79 3.35; Si(s) 0.15 -0.52 0.05; Si(s) 1.28 2.81 -0.03; Pt(s) -0.73 1.58 -0.94"}}, "doubts": ["Some of these results are doubtful; see the notes after them."], "notes_on_the_results": {"doubts": ["On PET-MAD the molecule broke as it landed in 43 of 112 tries, so it probably also has a faster way to split than this one."]}, "run_times": ["a search for a fragment's poses with the learned potential PET-MAD (125 atoms): 1,815 s on 16 vCPUs (Intel Xeon).", "a search for a step's saddles with the learned potential PET-MAD (125 atoms): 1,481 s on 16 vCPUs (Intel Xeon).", "rev-vdW-DF2 search for a saddle and its ends in our DFT code, with the learned potential PET-MAD choosing the steps, 2 runs (125 atoms): 878 to 5,008 s each on 16 vCPUs (Intel Xeon).", "rev-vdW-DF2 relaxation of a slab in our DFT code (96 atoms): 43 s on 16 vCPUs (AMD EPYC).", "rev-vdW-DF2 single point on a slab in our DFT code, with a search for lower electronic states, 3 runs (96 to 125 atoms): 36 to 480 s each on 16 vCPUs (AMD EPYC, Intel Xeon).", "r²SCAN+rVV10 single point on a slab in our DFT code, with a search for lower electronic states, 2 runs (96 to 125 atoms): 139 to 189 s each on 16 vCPUs (AMD EPYC).", "optB88-vdW single point on a slab in our DFT code, with a search for lower electronic states, 2 runs (96 to 125 atoms): 39 to 53 s each on 16 vCPUs (AMD EPYC).", "RPBE single point on a slab in our DFT code, with a search for lower electronic states, 2 runs (96 to 125 atoms): 25 to 110 s each on 16 vCPUs (AMD EPYC, Intel Xeon).", "searches for saddles and their ends with a learned potential, and not DFT (125 atoms): 10 s on one shared H100.", "rev-vdW-DF2 force constants of an adsorbate by finite differences in our DFT code, 5 runs (125 atoms): 796 to 1,950 s each on 16 vCPUs (AMD EPYC, Intel Xeon)."]}